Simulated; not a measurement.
{"formula": "SnTa3S6", "space_group": "P6_3/mcm", "property": "Bader charges", "method": {"name": "r²SCAN, with Bader's analysis of the density", "program": "our DFT code", "known_error": "In our tests on over 100 crystals, our DFT code's and VASP's mean charges of an element differed by 0.01 e in the median, and by about 0.3 e at most, in perchlorates, where our DFT code's match a calculation with all the electrons."}, "notes": ["A Bader charge is not an oxidation state: in a salt it's usually smaller, and in an alloy it also counts how the atoms share the space.", "Our own script averages the atoms' charges, and gives any maximum of the density on a bond between two like atoms of a non-metal or metalloid to those atoms.", "Electrons between the atoms, as in an electride, count as an atom's unless the density has a maximum there.", "The values leave out spin–orbit coupling."], "structure": {"cell": {"a": 5.791, "c": 14.584}, "sites": [["Sn", "2b", 0, 0, 0], ["Ta", "2a", 0, 0, 0.25], ["Ta", "4c", "1/3", "2/3", 0.25], ["S", "12k", 0.3351, 0, 0.1436]], "relaxed_in": "r²SCAN", "starting_structure": "a calculated one from the Materials Project"}, "values": {"mean_charges_e": {"Sn": 1.18, "Ta": 1.71, "S": -1.05}, "mean_basin_volumes_Å3": {"Sn": 24.8, "Ta": 13.1, "S": 24.3}}, "ground_state": {"method": "r²SCAN", "program": "our DFT code", "energy_above_hull_meV_per_atom": 0, "magnetic_order": "none"}, "run_times": {"this_property": ["Our DFT code, r²SCAN single point with Bader charges (20 atoms, 324 k-points): 20 s on 16 vCPUs (AMD EPYC)."]}}